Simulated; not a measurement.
{"formula": "AgPuBr4", "space_group": "C2/m", "property": "orbital make-up of the electronic states", "method": {"name": "r²SCAN+rVV10, with Löwdin's projections of the states", "program": "our DFT code", "known_error": "In our tests on 61 crystals, our DFT code and VASP agreed within 0.05 eV on a centre and 1 point on a share nine times in ten, but another choice of orbitals often changes a share by 10 to 60% of itself, and typically moves a centre by 0.1 eV, or by 0.3 for an early metal's d and 0.7 for a metal's p."}, "notes": ["Our DFT code projects the states on free atoms' orbitals, made orthogonal by Löwdin's method, and our own script averages over energy, so counts and shares are approximate.", "A shell's centre is the mean energy of the middle 80% of its filled states, over all its element's atoms, and its marks are the means around their 10% and 90% points. Its count includes its share of the bonds, so a formally empty shell has one too.", "Energies are from the valence-band top, and states are counted down to −12 eV, or −17 for Pu 6d and Br 4p. A shell may have gaps between its marks, so its centre is a mean and needn't be a level. Weight in a distant band can pull a mark far out, and the centre too.", "In reality the 5f states of Pu are much changed by spin–orbit coupling and by correlation, which are left out, so their figures are only a rough guide.", "The shares of the highest filled and the lowest empty state are means over any states that are degenerate with them. Those within 0.3 eV can differ, since a flatter band nearby can outweigh that state.", "The rest of the states lies in shells that aren't named, such as most elements' outer s, or in no orbital, as between the atoms. Most metals' empty p shells aren't projected on, so their neighbours' counts and shares take in part of that weight.", "The d shell of Pu is wide enough to take in part of the neighbours' states, so its weight in the filled states can be too high.", "These states are calculated without spin–orbit coupling, which would split Br 4p.", "The remaining notes are on the crystal's structure and ground state.", "A partly filled 5f shell has several states in r²SCAN, and a calculation can end in one that is up to 0.1 eV per atom above the lowest, with another gap and another ranking of the magnetic orders.", "r²SCAN puts the filled 5f levels of plutonium too high and the empty ones too low, so the real gap may be much wider than r²SCAN's, as it was by 1.5 to 2 eV in our tests of three dioxides.", "With spin–orbit coupling a gap in r²SCAN+rVV10 is usually too narrow, so it needn't be nearer the real one than the gap without.", "r²SCAN+rVV10 can choose the wrong magnetic order, or give one to a crystal that really has none."], "caution": "The crystal's structure or ground state is in some doubt; see the notes after the results.", "values": {"filled_shells": {"Ag 4d": {"electrons_per_atom": 9.9, "centre_eV": -2.59, "lower_mark_eV": -3.8, "upper_mark_eV": -1.0}, "Pu 6d": {"electrons_per_atom": 1.9, "centre_eV": null, "lower_mark_eV": null, "upper_mark_eV": -2.4}, "Pu 5f": {"electrons_per_atom": 5.3, "centre_eV": -0.55, "lower_mark_eV": -2.0, "upper_mark_eV": 0.0}, "Br 4p": {"electrons_per_atom": 5.3, "centre_eV": -2.92, "lower_mark_eV": -4.1, "upper_mark_eV": -1.2}}, "shares_within_0.3_eV_of_the_valence_band_top_percent": {"Pu 5f": 87, "Br 4p": 10, "Ag 4d": 2, "the rest": 1}, "shares_within_0.3_eV_of_the_conduction_band_bottom_percent": {"Pu 5f": 90, "Br 4p": 8, "the rest": 1}, "shares_of_the_highest_filled_state_percent": {"Pu 5f": 93, "Br 4p": 5, "Ag 4d": 2}, "shares_of_the_lowest_empty_state_percent": {"Pu 5f": 94, "Br 4p": 5, "the rest": 1}}, "structure": {"cell": {"a": 14.168, "b": 4.269, "c": 6.853, "beta": 116.26}, "sites": [["Ag", "2a", 0, 0, 0], ["Pu", "2d", 0, 0.5, 0.5], ["Br", "4i", 0.1335, 0, 0.4763], ["Br", "4i", 0.3764, 0, 0.0435]], "relaxed_in": "r²SCAN+rVV10", "starting_structure": "a calculated one from the Alexandria database"}, "ground_state": {"method": "r²SCAN+rVV10", "program": "our DFT code", "energy_above_hull_meV_per_atom": 46, "magnetic_order": "antiferromagnetic"}, "notes_on_the_results": {"notes": ["Part of Pu 6d lies far down, among the s bands, which pull its lower mark down to −15.1 eV, and can pull its centre too, which comes out at −5.51 eV, so neither is given as a value.", "The remaining notes are on the crystal's structure and ground state.", "The ground state's moments on plutonium are the spins alone, without the orbital moments that spin–orbit coupling brings. The real moments on plutonium, and their order, may be quite different, or they may vanish."]}, "run_times": {"this_property": ["Our DFT code, r²SCAN+rVV10 single point with density of states (12 atoms, 4×4×4 k-mesh, 648-point k-mesh for the density of states, spin-polarised): 7.9 min on 16 vCPUs (Intel Xeon)."]}}